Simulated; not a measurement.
{"material": "amorphous SiO₂/largely crystalline HfO₂ with an oxide layer of 75% Pa and 25% Ga", "family": "dipole layers between amorphous silica and largely crystalline hafnia", "design": {"dopant": "Pa", "codopant": "Ga", "share": 25}, "added_cations_1e14_per_cm2": {"Ga": 1.81, "Pa": 5.44}, "method": "Learned potentials made this structure. NEP89 quenched the two films, and PET-MAD relaxed them, and then, with every mass set to 25 u, melted the middle of the stack at 5000 K, held it at 3200 K for 4.5 ps, cooled it to 1400 K in 9 ps and then to 100 K, and relaxed it. r²SCAN at 500 eV (PAW, Γ point, dipole correction) then relaxed it for up to 12 steps, towards 0.12 eV/Å. Atoms tagged 0 stayed where the potentials put them, and those tagged 2 moved as one body. The undoped stacks' and crystalline oxides' values were calculated beforehand in the DFT code, with the same PAW files. A threshold shift is the vacuum step of a blank, which is the same stack with a layer of HfO₂, less this stack's.", "check_against_measurements": "This method missed its check: for six elements, differences between mean shifts were 0.32 V off, where 0.25 was allowed and predicting no change gives 0.44. That supports a large change's direction, and not its size. The other quantities are unchecked. No measured shift was compared for Ga. No measured shift was compared for Pa.", "limits": "There is no silicon channel, gate metal or fixed charge, and the layer was put at the interface by hand. The potentials have no explicit long-range electrostatics. PET-MAD's energies favour large dipoles more than r²SCAN's do, so it probably exaggerates differences between layers. The slab's free faces can set its gap. The melt's height is fixed by an assumed volume for each oxide, which the added thickness mostly repeats.", "note": "This is one small glass. Its step scatters from glass to glass by 0.6 to 1.2 V, depending on the layer, so only the mean of many is a prediction. A state's shares are as the DFT code divides it among the atoms, and another division would give other shares.", "zero_of_the_shifts": "The blank only adds HfO₂ to HfO₂, which should shift nothing, yet its vacuum step lies 0.26 ± 0.05 V from that of the stack with no layer, for an unknown cause. So the zero of these shifts is unsure by about that much, and those from the blank were mostly more negative than the measured ones. This layer's mean shift is negative from the blank and positive from the stack with no layer, so the calculation doesn't show which way it moves a threshold.", "threshold_shift_of_all_cells_V": {"mean": -0.136, "standard_error": 0.065, "cells": 128, "mean_from_the_stack_with_no_layer": 0.129}, "r2SCAN": {"vacuum_step_hafnia_less_silica_eV": 0.544, "slab_gap_eV": 1.79, "highest_filled_state_shares": {"O": 0.85, "Si": 0.0, "Hf": 0.02, "Pa": 0.13, "Ga": 0.0}, "lowest_empty_state_shares": {"O": 0.46, "Si": 0.53, "Hf": 0.0, "Pa": 0.0, "Ga": 0.02}, "threshold_shift_V": -1.811, "largest_force_left_eV_per_angstrom": 0.076, "dopants": {"Ga": {"effective_coordination_number": 3.87, "oxygen_bond_angstrom": 1.869, "share_of_its_oxygens_on_Si": 0.62, "share_of_its_oxygens_on_Hf": 0.25}, "Pa": {"effective_coordination_number": 5.32, "oxygen_bond_angstrom": 2.182, "share_of_its_oxygens_on_Si": 0.16, "share_of_its_oxygens_on_Hf": 0.52}}, "Si_O_Si_bridges": 43, "oxygens_on_one_Si": 9, "O_O_bonds": 0}, "structure_from_the_learned_potentials": {"cell_angstrom": [10.5, 10.5, 30.0], "elements": "O O Si O O O O O O Si Si O Si Si Si O O O Si O O O Si O O O Si Si O O Si O O O Si O Si O O Si O O O O O Si O Si O Si Si O O Si Si Si O O O O O Si O O O O Si Si O O O O Hf O O Hf Hf O O Hf O O O Hf O O O O O O O O O Hf O O O Hf Hf O O Hf O Hf O O Hf O Hf O Hf O O O Hf O Hf Hf O O O O O Hf Hf O Hf Hf Hf Hf O O O O O O Hf O O O O Hf O O Pa O O O Pa O O Pa O O O O Ga Ga O O Pa Pa O O O O O O O Pa", "tags": "01111011100000101111101111100001011011100010001001100011011011101101010121122121111122211211222211222111122221212111122222112112111111221122222211111111111111111111111111", "positions_angstrom": [[4.499, 5.243, 8.265], [10.429, 2.247, 12.559], [3.135, 6.981, 14.277], [2.183, 2.107, 16.551], [4.3, 4.683, 10.942], [5.368, 9.921, 8.095], [8.945, 4.863, 20.831], [8.719, 1.817, 10.596], [7.876, 5.479, 13.822], [0.792, 3.009, 8.916], [7.914, 2.068, 6.641], [8.447, 5.785, 8.775], [2.76, 0.124, 5.901], [0.438, 2.083, 6.131], [7.563, 5.501, 10.138], [2.792, 8.955, 5.488], [0.695, 4.619, 15.344], [0.12, 10.488, 11.212], [9.065, 6.028, 12.793], [6.03, 10.232, 13.523], [6.164, 1.343, 10.024], [0.823, 3.657, 5.746], [1.336, 10.025, 12.231], [2.355, 0.761, 12.405], [4.811, 8.714, 11.81], [4.98, 0.467, 18.438], [7.096, 0.98, 13.375], [3.788, 9.513, 8.289], [1.086, 4.467, 8.197], [6.609, 2.054, 5.636], [2.963, 7.455, 6.318], [2.099, 8.665, 11.736], [4.731, 3.863, 6.011], [5.347, 4.915, 13.478], [4.619, 5.809, 9.806], [4.02, 1.155, 5.482], [3.972, 4.844, 12.544], [2.112, 7.619, 17.453], [0.565, 9.616, 13.603], [8.201, 5.135, 7.318], [9.337, 1.757, 5.888], [6.716, 5.608, 6.749], [10.44, 1.915, 15.072], [8.079, 3.522, 7.345], [2.84, 0.066, 7.52], [6.01, 0.874, 8.511], [7.208, 3.912, 10.328], [5.057, 2.26, 6.169], [9.622, 5.495, 6.547], [7.181, 2.354, 10.802], [6.368, 5.992, 14.228], [3.342, 8.028, 7.796], [1.396, 0.926, 5.441], [5.08, 5.308, 6.736], [0.187, 8.208, 14.28], [5.341, 8.76, 13.327], [7.493, 1.018, 7.832], [6.665, 2.17, 12.32], [3.336, 6.334, 12.781], [1.676, 6.366, 6.335], [3.626, 7.034, 10.148], [3.489, 8.445, 10.94], [1.338, 2.773, 10.323], [4.261, 6.503, 5.938], [3.463, 9.632, 9.838], [9.114, 5.709, 16.511], [0.707, 5.04, 6.685], [9.582, 1.09, 11.803], [0.707, 1.94, 7.713], [2.955, 3.64, 12.957], [5.08, 1.998, 7.782], [10.062, 4.799, 12.955], [8.976, 4.651, 23.02], [5.493, 10.181, 20.847], [4.683, 8.654, 17.189], [3.725, 2.064, 24.126], [7.225, 2.065, 24.128], [1.946, 10.061, 15.884], [5.474, 6.013, 24.501], [8.924, 8.96, 19.272], [7.164, 2.511, 18.939], [5.695, 7.477, 20.438], [8.964, 10.141, 20.936], [1.784, 8.847, 19.1], [0.221, 8.788, 22.744], [8.978, 3.209, 24.55], [3.724, 8.787, 22.741], [3.842, 5.234, 19.202], [1.817, 7.383, 20.574], [3.729, 6.065, 22.542], [5.51, 3.592, 17.132], [0.299, 2.453, 18.754], [7.219, 8.786, 22.743], [8.969, 9.9, 23.027], [7.223, 6.067, 22.542], [8.97, 0.765, 24.5], [1.8, 4.901, 20.906], [0.12, 6.286, 20.454], [5.472, 9.903, 23.03], [7.229, 3.537, 22.734], [1.974, 3.206, 24.544], [0.3, 1.077, 20.465], [0.116, 5.009, 18.858], [5.362, 3.745, 19.201], [3.728, 8.51, 19.576], [0.225, 6.067, 22.541], [5.477, 4.653, 23.019], [5.474, 0.768, 24.507], [0.222, 7.31, 24.13], [9.005, 2.157, 20.538], [3.723, 7.311, 24.13], [7.387, 7.686, 18.407], [8.969, 8.455, 24.555], [5.696, 4.912, 20.917], [9.008, 3.578, 19.07], [3.641, 2.706, 18.761], [7.252, 6.25, 20.431], [0.223, 2.064, 24.124], [1.973, 6.011, 24.497], [3.727, 3.535, 22.732], [1.973, 0.764, 24.497], [0.221, 0.816, 22.541], [4.475, 1.839, 15.459], [7.089, 1.091, 20.487], [7.22, 7.311, 24.131], [8.882, 7.477, 20.691], [1.978, 3.787, 19.247], [1.973, 9.898, 23.025], [5.616, 9.004, 18.927], [3.777, 6.665, 20.526], [0.07, 10.178, 18.941], [7.293, 5.067, 18.718], [2.022, 2.167, 20.598], [1.912, 10.141, 20.884], [3.731, 0.816, 22.543], [1.973, 8.454, 24.553], [3.691, 0.954, 20.117], [2.505, 0.154, 18.406], [7.22, 0.817, 22.544], [0.225, 3.536, 22.73], [5.47, 8.458, 24.559], [1.977, 4.65, 23.019], [8.973, 6.013, 24.499], [5.476, 3.211, 24.545], [0.502, 0.9, 16.838], [8.419, 6.146, 11.318], [6.29, 6.049, 15.823], [8.471, 0.364, 12.749], [3.907, 10.404, 16.434], [6.313, 7.488, 13.562], [7.499, 1.875, 14.676], [0.663, 6.38, 16.791], [9.014, 0.274, 16.888], [4.025, 8.422, 14.3], [7.365, 10.26, 18.935], [10.163, 8.181, 15.791], [1.744, 2.465, 12.219], [7.474, 6.206, 17.188], [10.461, 7.643, 18.764], [6.16, 6.285, 9.988], [3.613, 3.66, 16.111], [9.501, 3.688, 14.822], [6.232, 10.402, 16.17], [1.562, 7.311, 14.464], [9.672, 7.437, 13.259], [8.763, 3.067, 16.965], [3.507, 5.829, 15.32], [5.334, 2.217, 20.601], [2.207, 4.635, 17.372], [7.15, 1.478, 16.848]]}, "structure_after_r2SCAN": {"cell_angstrom": [10.5, 10.5, 30.0], "elements": "O O Si O O O O O O Si Si O Si Si Si O O O Si O O O Si O O O Si Si O O Si O O O Si O Si O O Si O O O O O Si O Si O Si Si O O Si Si Si O O O O O Si O O O O Si Si O O O O Hf O O Hf Hf O O Hf O O O Hf O O O O O O O O O Hf O O O Hf Hf O O Hf O Hf O O Hf O Hf O Hf O O O Hf O Hf Hf O O O O O Hf Hf O Hf Hf Hf Hf O O O O O O Hf O O O O Hf O O Pa O O O Pa O O Pa O O O O Ga Ga O O Pa Pa O O O O O O O Pa", "tags": "01111011100000101111101111100001011011100010001001100011011011101101010121122121111122211211222211222111122221212111122222112112111111221122222211111111111111111111111111", "positions_angstrom": [[4.499, 5.243, 8.265], [10.362, 2.035, 12.634], [3.12, 6.807, 14.348], [2.432, 1.72, 16.375], [4.268, 4.61, 10.937], [5.368, 9.921, 8.095], [8.869, 4.572, 20.92], [8.698, 1.642, 10.626], [7.838, 5.324, 13.78], [0.792, 3.009, 8.916], [7.914, 2.068, 6.641], [8.447, 5.785, 8.775], [2.76, 0.124, 5.901], [0.438, 2.083, 6.131], [7.607, 5.4, 10.154], [2.792, 8.955, 5.488], [0.625, 4.474, 15.447], [0.074, 10.29, 11.264], [9.099, 5.813, 12.824], [5.973, 10.126, 13.594], [6.136, 1.314, 10.032], [0.823, 3.657, 5.746], [1.283, 9.863, 12.302], [2.274, 0.63, 12.465], [4.767, 8.67, 11.87], [4.925, 0.178, 18.523], [7.092, 0.826, 13.42], [3.788, 9.513, 8.289], [1.086, 4.467, 8.197], [6.609, 2.054, 5.636], [2.963, 7.455, 6.318], [2.081, 8.556, 11.735], [4.731, 3.863, 6.011], [5.325, 4.79, 13.459], [4.636, 5.751, 9.836], [4.02, 1.155, 5.482], [3.935, 4.722, 12.55], [2.065, 7.271, 17.61], [0.551, 9.406, 13.684], [8.201, 5.135, 7.318], [9.337, 1.757, 5.888], [6.716, 5.608, 6.749], [10.494, 1.861, 15.209], [8.079, 3.522, 7.345], [2.84, 0.066, 7.52], [6.01, 0.874, 8.511], [7.276, 3.799, 10.324], [5.057, 2.26, 6.169], [9.622, 5.495, 6.547], [7.198, 2.252, 10.845], [6.355, 5.87, 14.204], [3.342, 8.028, 7.796], [1.396, 0.926, 5.441], [5.08, 5.308, 6.736], [0.166, 7.98, 14.354], [5.294, 8.644, 13.391], [7.493, 1.018, 7.832], [6.69, 2.045, 12.368], [3.295, 6.2, 12.826], [1.676, 6.366, 6.335], [3.676, 7.004, 10.153], [3.483, 8.403, 10.953], [1.226, 2.753, 10.354], [4.261, 6.503, 5.938], [3.466, 9.595, 9.844], [9.004, 5.329, 16.518], [0.707, 5.04, 6.685], [9.537, 0.9, 11.836], [0.707, 1.94, 7.713], [2.94, 3.489, 12.923], [5.08, 1.998, 7.782], [10.033, 4.553, 13.075], [8.874, 4.36, 23.114], [5.441, 9.882, 20.918], [4.478, 8.464, 17.292], [3.622, 1.774, 24.22], [7.122, 1.774, 24.222], [1.75, 9.762, 16.149], [5.371, 5.723, 24.595], [8.859, 8.688, 19.336], [7.001, 2.257, 18.963], [5.624, 7.169, 20.443], [8.883, 9.858, 21.007], [1.704, 8.575, 19.169], [0.118, 8.497, 22.838], [8.875, 2.918, 24.644], [3.622, 8.496, 22.835], [3.634, 4.927, 19.522], [1.717, 7.123, 20.662], [3.626, 5.774, 22.636], [5.216, 4.037, 17.389], [0.288, 2.155, 18.806], [7.116, 8.495, 22.837], [8.867, 9.609, 23.121], [7.12, 5.776, 22.636], [8.868, 0.474, 24.594], [1.565, 4.579, 21.031], [0.024, 5.984, 20.54], [5.37, 9.613, 23.124], [7.127, 3.246, 22.828], [1.871, 2.916, 24.638], [0.228, 0.793, 20.556], [0.039, 4.733, 18.897], [5.266, 3.499, 19.367], [3.646, 8.312, 19.702], [0.123, 5.777, 22.635], [5.375, 4.362, 23.113], [5.371, 0.478, 24.601], [0.119, 7.02, 24.224], [8.914, 1.866, 20.533], [3.621, 7.02, 24.224], [7.314, 7.454, 18.406], [8.866, 8.164, 24.649], [5.667, 4.608, 21.014], [8.914, 3.299, 19.088], [3.596, 2.441, 18.827], [7.202, 5.952, 20.542], [0.121, 1.773, 24.218], [1.87, 5.721, 24.591], [3.625, 3.245, 22.826], [1.87, 0.474, 24.591], [0.118, 0.526, 22.635], [4.989, 1.689, 16.141], [7.0, 0.824, 20.563], [7.117, 7.02, 24.225], [8.792, 7.205, 20.756], [1.922, 3.532, 19.378], [1.87, 9.608, 23.119], [5.542, 8.716, 18.983], [3.681, 6.484, 20.678], [0.005, 9.918, 18.997], [7.335, 4.831, 18.799], [1.965, 1.893, 20.697], [1.812, 9.865, 20.962], [3.628, 0.526, 22.637], [1.87, 8.163, 24.647], [3.619, 0.672, 20.239], [2.449, -0.058, 18.494], [7.118, 0.526, 22.638], [0.123, 3.246, 22.824], [5.368, 8.167, 24.653], [1.874, 4.36, 23.113], [8.871, 5.723, 24.593], [5.373, 2.92, 24.639], [0.49, 0.707, 16.925], [8.527, 5.969, 11.318], [6.305, 5.921, 15.79], [8.415, 0.156, 12.751], [3.832, 10.261, 16.626], [6.275, 7.366, 13.546], [7.525, 1.647, 14.747], [0.623, 6.095, 16.89], [9.031, -0.031, 16.881], [3.994, 8.265, 14.365], [7.309, 10.014, 18.982], [10.073, 7.822, 15.83], [1.651, 2.339, 12.275], [7.4, 5.946, 17.238], [10.379, 7.36, 18.828], [6.192, 6.169, 10.045], [3.656, 3.492, 16.273], [9.395, 3.536, 14.986], [6.252, 9.908, 16.258], [1.558, 7.13, 14.564], [9.719, 7.23, 13.252], [8.721, 2.703, 17.052], [3.474, 5.626, 15.365], [5.238, 1.919, 20.731], [2.146, 4.314, 17.461], [7.122, 0.992, 16.92]]}, "run_times": ["melt and quench of 2 cells with the learned potential PET-MAD, 64 runs (170 atoms): 2,707 to 6,638 s each on 4 vCPUs (AMD EPYC, Intel Xeon).", "r²SCAN relaxation, 128 runs (170 atoms): 291 to 1,567 s each on 16 vCPUs (AMD EPYC, Intel Xeon).", "HSE06 single point, 4 runs (170 atoms): 476 to 1,054 s each on 16 vCPUs (AMD EPYC, Intel Xeon)."]}